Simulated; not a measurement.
{"formula": "PdCu2Ag", "space_group": "Fm-3m", "property": "optical response and colour of a metal", "method": {"name": "r²SCAN", "program": "dft", "known_error": "In our tests on 21 metals, its reflectance near 633 nm missed the measured one by 4 percentage points in the median, but by 19 to 28 in copper, TiN and AuAl₂, and in an earlier test by 38 in VN."}, "notes": ["The spectrum is that of independent particles, without local fields or spin–orbit coupling. The free electrons' damping isn't calculated, but taken as 0.1 eV. The transitions between bands are smeared by 0.1 eV, and their lifetimes, which would smooth peaks and dips, are left out.", "A reflectance is a flat surface's at normal incidence, and the colour is that of its mirror reflection in daylight. They and ε are means over polarisations. The film is free-standing and has that mean ε, and the sunlight is AM1.5G. The sphere is far smaller than the wavelength, and a value for a range is a mean over photon energy.", "r²SCAN puts the filled d bands of Cu and Ag too high, so any transitions from them begin too low, in a true metal by some tenths of an eV.", "The lowest plasmon is taken as the first energy at which ε₁ rises through zero with an ε₂ under 2, or under 5 if that zero is sharp."], "structure": {"cell": {"a": 6.035}, "sites": [["Pd", "4a", 0, 0, 0], ["Cu", "8c", 0.25, 0.25, 0.25], ["Ag", "4b", 0.5, 0.5, 0.5]], "relaxed_in": "r²SCAN", "starting_structure": "a calculated one from the Alexandria database"}, "values": {"unscreened_plasma_energy_of_free_electrons_eV": 6.71, "lowest_plasmon_eV": null, "interband_onset_eV": null, "reflectance_percent": {"450 nm": 55, "550 nm": 61, "633 nm": 63, "650 nm": 63}, "permittivity_at_633_nm": {"ε1": -8.4, "ε2": 14}, "interband_ε2": {"0.5 eV": 81, "0.75 eV": 27, "1 eV": 14, "1.25 eV": 14, "1.5 eV": 13, "2 eV": 13, "3 eV": 8.5, "5 eV": 4.3}, "plasmonic_quality_−ε1/ε2_at_633_nm": 0.62, "colour_CIELAB": {"L*": 82, "a*": 0, "b*": 5, "C*": 5}, "sunlight_absorbed_by_an_opaque_piece_percent": 29, "daylight_through_a_10_nm_film_percent": 32, "absorption_of_a_small_sphere_in_water_um2_per_um3": {"400 to 700 nm": 24, "700 to 1350 nm": 4.8}, "mean_interband_ε2_from_800_to_2500_nm": 24}, "ground_state": {"method": "r²SCAN", "program": "dft", "energy_above_hull_meV_per_atom": 64, "magnetic_order": "none"}, "notes_on_the_results": {"notes": ["The mean ε₁ first rises through zero at 6.62 eV, but with an ε₂ of 2.7 that is too damped to count as a plasmon. With such a loss a zero counts only if its width is under a fifth of its energy, and this one's width is 3.92 eV. The mean ε has no plasmon up to 24 eV.", "The mean ε₂ of the transitions between bands is already over 1 at 0.3 eV, the lowest energy that is looked at, so no onset is given.", "The absorption of a small sphere of it in water has no strong, clear peak between 0.5 and 5 eV, but rises to 102 μm² per μm³ by 5 eV. The sphere's plasmon needs ε₁ near −3.5 and a small ε₂."]}, "run_times": {"this_property": ["r²SCAN single point with independent-particle optics (4 atoms, 10×10×10 k-mesh, 62 bands, k·p interpolation between the k-points): 34 s on 4 vCPUs (Intel Xeon)."]}}